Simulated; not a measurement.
{"formula": "TiVC", "space_group": "Pnma", "property": "orbital make-up of the electronic states", "method": {"name": "r²SCAN, with Löwdin's projections of the states", "program": "our DFT code", "known_error": "In our tests on 61 crystals, our DFT code and VASP agreed within 0.05 eV on a centre and 1 point on a share nine times in ten, but another choice of orbitals often changes a share by 10 to 60% of itself, and typically moves a centre by 0.1 eV, or by 0.3 for an early metal's d and 0.7 for a metal's p."}, "notes": ["Our DFT code projects the states on free atoms' orbitals, made orthogonal by Löwdin's method, and our own script averages over energy, so counts and shares are approximate.", "A shell's centre is the mean energy of the middle 80% of its filled states, over all its element's atoms, and its marks are the means around their 10% and 90% points. Its count includes its share of the bonds, so a formally empty shell has one too.", "Energies are from the Fermi level, and states are counted down to −17 eV. A shell may have gaps between its marks, so its centre is a mean and needn't be a level. Weight in a distant band can pull a mark far out, and the centre too.", "Densities of states are of both spins, and are converged to about 5%, except beside narrow peaks and in dips. Those at the Fermi level are averaged over about 0.1 eV, so beside a steep edge they take in its tail.", "The rest of the states lies in shells that aren't named, such as most elements' outer s, or in no orbital, as between the atoms. Most metals' empty p shells aren't projected on, so their neighbours' counts and shares take in part of that weight."], "values": {"filled_shells": {"Ti 3d": {"electrons_per_atom": 2.8, "centre_eV": -1.99, "lower_mark_eV": -6.0, "upper_mark_eV": -0.3}, "V 3d": {"electrons_per_atom": 3.8, "centre_eV": -2.02, "lower_mark_eV": -5.7, "upper_mark_eV": -0.3}, "C 2p": {"electrons_per_atom": 3.3, "centre_eV": -3.89, "lower_mark_eV": -5.3, "upper_mark_eV": -2.4}}, "states_at_the_fermi_level_per_eV_per_atom": 0.5, "mean_states_per_eV_per_atom_in_ranges_from_the_fermi_level": {"−1.5 to 0 eV": 0.9, "−0.3 to 0 eV": 0.71, "0 to 0.3 eV": 0.47, "0 to 1.5 eV": 0.62}, "shares_at_the_fermi_level_percent": {"V 3d": 55, "Ti 3d": 37, "C 2p": 4, "the rest": 4}, "states_at_the_fermi_level_per_eV_per_atom_of_its_element": {"Ti 3d": 0.56, "V 3d": 0.83, "C 2p": 0.06}}, "structure": {"cell": {"a": 5.08, "b": 3.019, "c": 9.323}, "sites": [["Ti", "4c", 0.0835, 0.25, 0.1287], ["V", "4c", 0.4193, 0.25, 0.8841], ["C", "4c", 0.2437, 0.25, 0.4972]], "relaxed_in": "r²SCAN", "starting_structure": "a calculated one from the Alexandria database"}, "ground_state": {"method": "r²SCAN", "program": "our DFT code", "energy_above_hull_meV_per_atom": 66, "magnetic_order": "none"}, "notes_on_the_results": {"notes": ["Within 1.5 eV of the Fermi level the density of states, per eV and atom and averaged over about 0.1 eV, is highest (1.07) at −0.35 eV. It stays above half of that from −1.78 to −0.03 eV, which reaches beyond those 1.5 eV. Within 1.5 eV of the Fermi level it is lowest (0.38) at +0.45 eV."]}, "run_times": {"this_property": ["Our DFT code, r²SCAN single point with density of states (12 atoms, 336 k-points, 2,002-point k-mesh for the density of states): 25 s on 16 vCPUs (AMD EPYC)."]}}